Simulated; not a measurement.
{"formula": "Zr6CoGa2", "space_group": "P-62m", "property": "Bader charges", "method": {"name": "r²SCAN, with Bader's analysis of the density", "program": "our DFT code", "known_error": "In our tests on over 100 crystals, our DFT code's and VASP's mean charges of an element differed by 0.01 e in the median, and by about 0.3 e at most, in perchlorates, where our DFT code's match a calculation with all the electrons."}, "notes": ["A Bader charge is not an oxidation state: in a salt it's usually smaller, and in an alloy it also counts how the atoms share the space.", "Our own script averages the atoms' charges, and gives any maximum of the density on a bond between two like atoms of a non-metal or metalloid to those atoms.", "Electrons between the atoms, as in an electride, count as an atom's unless the density has a maximum there.", "The remaining notes are on the crystal's structure and ground state.", "r²SCAN puts the magnetic metals Cr, Fe and Co too low in energy beside many of their compounds, so one that has been made can seem unstable, most of all where that element is among its competing phases."], "caution": "The crystal's structure or ground state is in some doubt; see the notes after the results.", "values": {"mean_charges_e": {"Zr": 0.91, "Co": -2.1, "Ga": -1.67}, "mean_basin_volumes_Å3": {"Zr": 18.1, "Co": 21.0, "Ga": 24.6}}, "structure": {"cell": {"a": 7.829, "c": 3.363}, "sites": [["Zr", "3f", 0.4049, 0, 0], ["Zr", "3g", 0.7523, 0, 0.5], ["Co", "1a", 0, 0, 0], ["Ga", "2d", "1/3", "2/3", 0.5]], "relaxed_in": "r²SCAN", "starting_structure": "a calculated one from the Materials Project"}, "ground_state": {"method": "r²SCAN", "program": "our DFT code", "energy_above_hull_meV_per_atom": 11, "magnetic_order": "ferromagnetic", "kind_of_order_is_decided_in_this_method": false}, "notes_on_the_results": {"notes": ["The remaining notes are on the crystal's structure and ground state.", "The magnetic order is undecided, since the lowest states are too close to rank with confidence. DFT often gives a metal weak moments that the real one lacks, so this one's may not be real."]}, "run_times": {"this_property": ["Our DFT code, r²SCAN single point with Bader charges (9 atoms, 735 k-points, spin-polarised): 25 s on 16 vCPUs (AMD EPYC)."]}}